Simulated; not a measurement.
{"formula": "LiCa2IrO6", "space_group": "P2_1/c", "property": "magnetic ground state among collinear orders", "method": {"name": "r²SCAN", "program": "The DFT code, and the DFT code for spin–orbit coupling, in r²SCAN's locally collinear form", "known_error": "On oxides and halides that come out as metals without a U in our tests, it told rightly whether a magnet has a net moment or is an antiferromagnet in 25 of 44, and gave moments to 32 of 38 that have no magnetic order. Its competing phases and elements may have used any of our builds. Put on one zero, their energies agreed within 0.13 meV per atom in nine of ten, but about one magnetic run in fifty ended in another state."}, "notes": ["The moments are spins alone, and a site's is that within a sphere whose radius is about 0.4 of its atom's shortest bond. That holds only a third to three quarters of a 4d or 5d ion's spin.", "A label such as O1 counts that element's sites, in the structure's order.", "The values with spin–orbit coupling rest on a further run, with no atom moved and the spins started along c. All the others leave it out.", "The polarisation is averaged over about 0.1 eV.", "Without a U, r²SCAN can turn an insulating oxide or halide with moments into a metal.", "The magnetic orders were compared without spin–orbit coupling, which is strong on Ir, and can change which is lowest.", "r²SCAN can give a metal moments that are too large, or that the real one lacks, and can choose the wrong order."], "caution": "Some of these results are doubtful; see the notes after them.", "values": {"magnetic_order": "ferromagnetic", "kind_of_order_is_decided_in_this_method": false, "net_moment_μB_per_formula_unit": 2.0, "magnetisation_T": 0.2, "site_moments_μB": {"Ir": 0.76, "O1": 0.16, "O2": 0.1, "O3": 0.11}, "spin_polarisation_at_fermi_level_percent": 100, "whole_band_gap_of_the_insulating_spin_eV": 1.05, "with_spin_orbit": {"sizes_of_spin_moments_μB": {"Ir": 0.67, "O": {"from": 0.09, "to": 0.15}}, "net_spin_moment_μB_per_formula_unit": 1.8}, "without_it_on_the_same_k_points": {"sizes_of_spin_moments_μB": {"Ir": 0.77, "O": {"from": 0.1, "to": 0.16}}, "net_spin_moment_μB_per_formula_unit": 2.0}, "list_of_orders": [{"order": "parallel spins", "energy_meV_per_magnetic_atom": 0}, {"order": "spins opposed in all of the Ir–Ir pairs at 5.37 Å, all at 5.39 Å and none at 5.62 Å", "energy_meV_per_magnetic_atom": 2.0}, {"order": "spins opposed in all of the Ir–Ir pairs at 5.37 Å, 3/4 at 5.39 Å and half at 5.62 Å", "energy_meV_per_magnetic_atom": 9.1}, {"order": "spins opposed in all of the Ir–Ir pairs at 5.37 Å, half at 5.39 Å and none at 5.62 Å", "energy_meV_per_magnetic_atom": 9.7}]}, "structure": {"cell": {"a": 5.368, "b": 5.617, "c": 9.207, "beta": 124.97}, "sites": [["Li", "2a", 0, 0, 0], ["Ca", "4e", 0.2304, 0.0667, 0.7468], ["Ir", "2d", 0.5, 0, 0.5], ["O", "4e", 0.1639, 0.1872, 0.4532], ["O", "4e", 0.2696, 0.7183, 0.4496], ["O", "4e", 0.3525, 0.0264, 0.2589]], "relaxed_in": "r²SCAN", "starting_structure": "a calculated one from the Alexandria database"}, "ground_state": {"method": "r²SCAN", "program": "The DFT code, and the DFT code for spin–orbit coupling, in r²SCAN's locally collinear form", "energy_above_hull_meV_per_atom": 16}, "notes_on_the_results": {"notes": ["By their coarse meshes of k-points, the list's energies can be several meV off.", "The magnetic order is undecided, since the lowest states are too close to rank with confidence. One of them has opposed spins and no net moment, and the values are for another.", "This is the lowest state found from ten collinear starts. The list's distances and energies, per Ir, are from rougher runs with fewer k-points, on the structure relaxed from parallel spins. With the two compared states relaxed and with the full k-points, the best other state lies 2.1 meV per Ir higher. The list leaves out further states, from +11.6 up.", "It is a half-metal, with its gap in the minority spin.", "Spin–orbit coupling takes the ground state's density of states at the Fermi level from 0.34 to 0.24 per eV per atom.", "The spins' common axis was held where it started, and another may be lower in energy.", "With spin–orbit coupling, Ir's spin density can point many ways within each atom, and r²SCAN has no unique form for that. The run with it takes the locally collinear form, which follows the spin's direction at each point. The gap and Ir's spin can depend strongly on that choice, and on the code. The projected form, which is the DFT code's default and takes only the spin along one axis, tends to give narrower gaps, and the multicollinear form wider ones. None is known to be the most accurate.", "The integral of the spin density's size, whatever its direction, is 1.92 μB per formula unit with the coupling and 2.08 without it."]}}